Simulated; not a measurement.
{"formula": "CrTaSe5", "space_group": "P2_1/m", "property": "Bader charges", "method": {"name": "r²SCAN+rVV10, with Bader's analysis of the density", "program": "our DFT code", "known_error": "In our tests on over 100 crystals, our DFT code's and VASP's mean charges of an element differed by 0.01 e in the median, and by about 0.3 e at most, in perchlorates, where our DFT code's match a calculation with all the electrons."}, "notes": ["Sites are numbered by element in the order of the structure's list, and are given only where an element's atoms differ by 0.05 e or more.", "A Bader charge is not an oxidation state: in a salt it's usually smaller, and in an alloy it also counts how the atoms share the space.", "Our own script averages the atoms' charges, and gives any maximum of the density on a bond between two like atoms of a non-metal or metalloid to those atoms.", "Electrons between the atoms, as in an electride, count as an atom's unless the density has a maximum there.", "The values leave out spin–orbit coupling.", "The remaining notes are on the crystal's structure and ground state.", "Without a U, r²SCAN+rVV10 can turn an insulating sulfide or selenide with moments into a metal, as r²SCAN did GaV₄S₈ in our tests, though most such metals had no gap in HSE06 either.", "r²SCAN+rVV10 can give a metal moments that are too large, or that the real one lacks, and can choose the wrong order."], "caution": "The crystal's structure or ground state is in some doubt; see the notes after the results.", "structure": {"cell": {"a": 9.144, "b": 3.545, "c": 10.444, "beta": 116.87}, "sites": [["Cr", "2e", 0.0747, 0.25, 0.3951], ["Ta", "2e", 0.7639, 0.25, 0.8618], ["Se", "2e", 0.0212, 0.25, 0.1346], ["Se", "2e", 0.1384, 0.25, 0.652], ["Se", "2e", 0.3317, 0.25, 0.0012], ["Se", "2e", 0.4744, 0.25, 0.2584], ["Se", "2e", 0.7193, 0.25, 0.5861]], "relaxed_in": "r²SCAN+rVV10", "starting_structure": "a calculated one, made by putting other elements into a structure from the Materials Project or the Crystallography Open Database and relaxing it with the learned potential PET-OMat"}, "values": {"mean_charges_e": {"Cr": 1.24, "Ta": 1.81, "Se": -0.61}, "charges_of_unlike_sites_e": {"Se1": -0.83, "Se2": -0.77, "Se3": -0.38, "Se4": -0.32, "Se5": -0.74}, "mean_basin_volumes_Å3": {"Cr": 10.4, "Ta": 12.9, "Se": 25.5}}, "ground_state": {"method": "r²SCAN+rVV10", "program": "our DFT code", "energy_above_hull_meV_per_atom": 0, "magnetic_order": "ferromagnetic", "kind_of_order_is_decided_in_this_method": false}, "notes_on_the_results": {"notes": ["The remaining notes are on the crystal's structure and ground state.", "The magnetic order is undecided, since the lowest states are too close to rank with confidence."]}, "run_times": {"this_property": ["Our DFT code, r²SCAN+rVV10 single point with Bader charges (14 atoms, 384 k-points, spin-polarised): 91 s on 16 vCPUs (AMD EPYC)."]}}